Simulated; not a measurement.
{"formula": "Sc4AgAu2Ga", "space_group": "R-3m", "property": "optical response and colour of a metal", "method": {"name": "r²SCAN", "program": "dft", "known_error": "In our tests on 21 metals, its reflectance near 633 nm missed the measured one by 4 percentage points in the median, but by 19 to 28 in copper, TiN and AuAl₂, and in an earlier test by 38 in VN."}, "notes": ["The spectrum is that of independent particles, without local fields or spin–orbit coupling. The free electrons' damping isn't calculated, but taken as 0.1 eV. The transitions between bands are smeared by 0.1 eV, and their lifetimes, which would smooth peaks and dips, are left out.", "A reflectance is a flat surface's at normal incidence, and the colour is that of its mirror reflection in daylight. They and ε are means over polarisations. The film is free-standing and has that mean ε, and the sunlight is AM1.5G. The sphere is far smaller than the wavelength, and a value for a range is a mean over photon energy. The dip is the lowest clear local minimum from 390 to 750 nm, and its place is only rough.", "r²SCAN puts the filled d bands of Au too high, so any transitions from them begin too low, in a true metal by some tenths of an eV.", "The lowest plasmon is taken as the first energy at which ε₁ rises through zero with an ε₂ under 2, or under 5 if that zero is sharp. The strongest peak of energy loss can lie far higher. Over 8 eV ε₁ often grazes zero, so the plasmon can be many eV wide, and another zero could have counted. Its energy hasn't been tested against measurement."], "structure": {"cell": {"a": 4.783, "c": 23.471}, "sites": [["Sc", "6c", 0, 0, 0.1264], ["Sc", "6c", 0, 0, 0.3762], ["Ag", "3a", 0, 0, 0], ["Au", "6c", 0, 0, 0.2517], ["Ga", "3b", 0, 0, 0.5]], "relaxed_in": "r²SCAN", "starting_structure": "a calculated one from the Alexandria database"}, "values": {"unscreened_plasma_energy_of_free_electrons_eV": 4.62, "least_unscreened_plasma_energy_over_polarisations_eV": 4.45, "polarisation_of_plasmon_and_onset": "none, as they are those of the mean ε", "lowest_plasmon_eV": 12.3, "interband_onset_eV": null, "reflectance_percent": {"450 nm": 43, "550 nm": 39, "633 nm": 41, "650 nm": 40}, "permittivity_at_633_nm": {"ε1": 2.3, "ε2": 11}, "dip_in_reflectance": {"wavelength_nm": 740, "reflectance_percent": 39}, "interband_ε2": {"0.5 eV": 39, "0.75 eV": 11, "1 eV": 9.5, "1.25 eV": 9.3, "1.5 eV": 8.1, "2 eV": 11, "3 eV": 8.8, "5 eV": 8.0}, "colour_CIELAB": {"L*": 69, "a*": 3, "b*": -2, "C*": 4}, "sunlight_absorbed_by_an_opaque_piece_percent": 47, "daylight_through_a_10_nm_film_percent": 39, "width_of_hyperbolic_range_eV": 0.0, "absorption_of_a_small_sphere_in_water_um2_per_um3": {"400 to 700 nm": 20, "700 to 1350 nm": 12}, "mean_interband_ε2_from_800_to_2500_nm": 12}, "ground_state": {"method": "r²SCAN", "program": "dft", "energy_above_hull_meV_per_atom": 20, "magnetic_order": "none"}, "notes_on_the_results": {"notes": ["The free electrons' plasma energy is 4.62 eV (4.7 across c and 4.4 along c). The mean ε₁ first rises through zero at 1.60 eV, but with an ε₂ of 8.8 that is too damped to count as a plasmon. The lowest zero that is sharp, or has little loss, is the plasmon at 12.30 eV.", "Up to 8 eV, the mean ε₂ of the transitions between bands has local peaks of 12 at 2.7 eV, 9.7 at 4.2 eV and 11 at 5.5 eV. It is already over 1 at 0.3 eV, the lowest energy that is looked at, so no onset is given. A clear window, in which it stays under 1 just above the plasmon, is looked for only where the plasmon lies under 5 eV.", "Between 0.5 and 5 eV, a small sphere of it in water absorbs with its most prominent peak at 3.08 eV, where its cross-section for each volume is 32 μm² per μm³ and ε is 0.70 + 8.0i for the polarisation that absorbs most. By 5 eV that cross-section has risen further, to 43. The sphere's plasmon needs ε₁ near −3.5 and a small ε₂.", "From 5.40 eV to 5.62 eV, ε₁ is negative for one polarisation and positive for another. But to count as hyperbolic it has to be larger in size than ε₂ in both, and no such range is 0.05 eV wide. Within that stretch it comes nearest at 5.50 eV, where ε is 1.4 + 11i across c and −1.3 + 10i along c."]}, "run_times": {"this_property": ["r²SCAN single point with independent-particle optics (8 atoms, 500 k-points, 124 bands, k·p interpolation between the k-points): 88 s on 4 vCPUs (AMD EPYC)."]}}